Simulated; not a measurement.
{"formula": "Na2Cu5Si4O14", "space_group": "P-1", "property": "surface energy and band edges", "of": {"face": "(1 2 2)", "termination": "O, with Si at 0.12 Å beneath it as cut"}, "method": {"name": "r²SCAN on a slab", "program": "dft"}, "notes": ["The cut breaks 4.2 Si–O (1.61 to 1.64 Å) and 2.1 Na–O (2.49 Å) bonds per nm², for the two new faces together.", "The slab is bare and stoichiometric. A learned potential (PET-OMat) chose its cut and starting positions, from which r²SCAN relaxed it, with its middle held.", "The remaining notes are on the crystal's structure and ground state.", "r²SCAN can choose the wrong magnetic order, or give one to a crystal that really has none."], "caution": "Some of these results are doubtful; see the notes after them.", "values": {"surface_energy_J_per_m2": null, "ionisation_energy_eV": null, "electron_affinity_eV": null}, "structure": {"cell": {"a": 5.784, "b": 7.792, "c": 8, "alpha": 63.75, "beta": 87.2, "gamma": 69.06}, "sites": [["Na", "2i", 0.2709, 0.8661, 0.4416], ["Cu", "1a", 0, 0, 0], ["Cu", "2i", 0.0832, 0.6071, 0.8196], ["Cu", "2i", 0.3116, 0.5674, 0.2729], ["Si", "2i", 0.1914, 0.212, 0.5905], ["Si", "2i", 0.4851, 0.7596, 0.8628], ["O", "2i", 0.012, 0.7969, 0.2566], ["O", "2i", 0.0765, 0.1939, 0.4218], ["O", "2i", 0.2206, 0.3619, 0.0542], ["O", "2i", 0.3015, 0.391, 0.5276], ["O", "2i", 0.3053, 0.7788, 0.0219], ["O", "2i", 0.4067, 0.6388, 0.7646], ["O", "2i", 0.4373, 0.9943, 0.704]], "relaxed_in": "r²SCAN", "starting_structure": "a calculated one from the Materials Project", "slab": {"atoms": 300, "thickness_A": 18.9, "surface_cell": {"a": 8.34, "b": 22.81, "gamma": 86.7}}}, "ground_state": {"method": "r²SCAN", "program": "dft", "energy_above_hull_meV_per_atom": 29, "magnetic_order": "antiferromagnetic"}, "notes_on_the_results": {"notes": ["The slab, or the cell that it's set against, may not have kept the crystal's state of spins and orbitals, since the slab has under a quarter of that cell's gap. So its figures are unreliable, and none is given as a value.", "The remaining notes are on the crystal's structure and ground state.", "Without a U, the gap in r²SCAN of a compound with moments on an open d shell can be several times too narrow."], "on_the_method": {"known_error": "None applies, since it gives no value."}}, "run_times": {"this_property": ["The learned potential PET-OMat, first guess at the structure, which DFT may not use (50 atoms): 25 s on 4 vCPUs (AMD EPYC).", "The learned potential PET-OMat, screening and relaxations of candidate slabs, 5 runs: from 6 s (at most 96 atoms) to 43 min (at most 200 atoms, 13 faces) on 16 vCPUs, summing to 66 min.", "r²SCAN relaxation in a fixed cell, 8 runs (spin-polarised, cell with vacuum): from 3.1 min (100 atoms, 6 k-points, 8 steps) to 26 min (150 atoms, 15 k-points, 6 steps) on 16 vCPUs, summing to 1.7 h.", "r²SCAN relaxation in a fixed cell, 2 runs (spin-polarised, cell with vacuum): 9.0 min (250 atoms, 15 k-points, 7 steps) and 26 min (300 atoms, 10 k-points, 8 steps) on 32 vCPUs.", "r²SCAN single point, 2 runs (spin-polarised): 4 s (50 atoms, 60 k-points) and 23 s (150 atoms, 28 k-points, cell with vacuum) on one H100 GPU.", "r²SCAN single point, 9 runs (spin-polarised): from 2.0 min (100 atoms, 6 k-points, cell with vacuum) to 52 min (200 atoms, 21 k-points, cell with vacuum) on 16 vCPUs (Intel Xeon), summing to 2.1 h.", "r²SCAN single point, 2 runs (spin-polarised, cell with vacuum): 20 min (250 atoms, 28 k-points) and 44 min (300 atoms, 21 k-points) on 32 vCPUs.", "r²SCAN single point with band energies (250 atoms, 28 k-points, bands at 17 k-points, spin-polarised, cell with vacuum): 32 min on 32 vCPUs (Intel Xeon).", "r²SCAN single point with band energies, 3 runs (spin-polarised): from 28 s (50 atoms, 16 k-points, bands at 1 k-point) to 43 min (300 atoms, 8 k-points, bands at 11 k-points, cell with vacuum) on 16 vCPUs (Intel Xeon), summing to 50 min.", "HSE06 single point with band energies (50 atoms, 16 k-points, bands at 4 k-points, spin-polarised): 2.5 min on 32 vCPUs (Intel Xeon).", "HSE06 single point (100 atoms, 6 k-points, spin-polarised, cell with vacuum): 30 min on 16 vCPUs (Intel Xeon).", "Together these used 172 vCPU-hours and 27 s of an H100.", "These runs were for 4 cuts of its faces together."]}}